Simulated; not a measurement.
{"material": "amorphous Si₆₇B₁₉Al₈Ca₆ oxynitride with 55% N", "nominal_atomic_percent": {"Al": 3.31, "B": 7.87, "Ca": 2.48, "N": 32.23, "O": 26.37, "Si": 27.74}, "how_its_cells_were_made": "The learned potential PET-MAD-S 1.6 cooled 6 melts of about 99 atoms (starting temperature 3800 to 4400 K) at 110 to 120 K/ps, with its pressure corrected to DFT's, to 45% of their starting temperature, and then to 300 K in a few ps. VASP, in r²SCAN+rVV10 without spin, then relaxed each glass's atoms and volume at 0 K. Springs kept the hot anions from pairing. So fast a quench leaves more disorder than a real glass has, and the composition may really crystallise or unmix.", "caution": "Some of these results are doubtful; see the notes after them.", "cell": "Number 2 of 6. One cell's values scatter about the glass's.", "atoms_in_the_cell": {"Al": 3, "B": 8, "Ca": 3, "N": 33, "O": 26, "Si": 28}, "structure": {"method": "A learned potential's quench, last relaxed in r²SCAN+rVV10 by our DFT code.", "cubic_cell_side_angstrom": 10.749, "positions_angstrom": {"Al": [[1.01, 0.36, 1.63], [6.22, 2.58, 9.35], [0.31, 1.32, 4.54]], "B": [[1.9, 8.07, 6.43], [0.28, 9.03, 8.02], [2.15, 9.47, 8.83], [2.01, 6.53, 0.3], [6.69, 8.73, 7.86], [8.27, 5.32, 3.36], [7.49, 2.71, 0.45], [7.03, 3.27, 6.61]], "Ca": [[2.49, 4.42, 2.54], [9.29, 3.17, 7.9], [6.64, 9.5, 4.45]], "N": [[8.55, 3.29, 1.28], [7.05, 1.45, 10.6], [2.02, 6.63, 6.34], [9.79, 8.9, 7.31], [7.06, 9.76, 7.06], [7.8, 9.12, 10.55], [7.77, 5.7, 2.1], [6.8, 3.86, 10.56], [3.47, 4.29, 5.29], [10.33, 6.22, 7.96], [8.93, 0.31, 8.92], [0.59, 4.35, 5.99], [10.47, 4.12, 9.88], [1.8, 2.47, 4.28], [0.82, 6.87, 10.46], [1.23, 0.36, 5.91], [8.58, 6.19, 10.23], [1.83, 8.52, 5.05], [1.62, 8.81, 7.62], [9.51, 4.6, 3.56], [2.35, 2.85, 10.02], [5.55, 7.2, 2.98], [1.65, 9.48, 1.05], [3.08, 6.34, 1.04], [0.51, 9.6, 9.4], [5.4, 6.12, 5.83], [2.42, 2.62, 7.16], [6.42, 7.7, 8.62], [3.41, 6.67, 3.67], [5.67, 3.37, 5.97], [0.31, 1.28, 0.11], [9.6, 1.92, 3.71], [7.8, 8.57, 2.62]], "O": [[2.57, 0.31, 8.55], [6.35, 7.1, 0.54], [3.24, 10.73, 4.11], [0.3, 1.39, 8.17], [8.93, 0.05, 1.1], [4.41, 2.22, 3.52], [0.73, 10.64, 3.46], [7.1, 2.55, 7.85], [3.77, 0.31, 0.13], [7.93, 7.21, 6.5], [10.07, 6.65, 5.42], [9.09, 0.52, 6.02], [1.05, 5.87, 3.8], [7.56, 5.77, 4.45], [0.47, 3.4, 1.69], [4.16, 8.8, 1.48], [7.04, 0.83, 4.26], [3.09, 8.9, 9.67], [4.24, 4.51, 8.08], [7.48, 4.71, 6.99], [5.2, 4.61, 3.45], [8.12, 2.87, 5.73], [2.4, 1.4, 2.0], [1.84, 4.92, 8.42], [10.03, 8.43, 1.13], [4.54, 2.1, 9.05]], "Si": [[7.99, 0.08, 10.41], [4.85, 3.41, 4.51], [8.33, 1.52, 4.84], [0.54, 8.56, 0.16], [7.93, 4.87, 0.58], [3.32, 1.4, 9.79], [0.63, 3.0, 10.75], [1.81, 10.13, 4.65], [8.62, 9.2, 1.34], [7.29, 7.55, 10.03], [2.87, 3.65, 8.53], [6.97, 7.21, 2.07], [4.99, 6.11, 4.13], [2.07, 6.87, 4.62], [8.63, 10.3, 7.32], [9.5, 7.27, 6.84], [7.12, 5.92, 6.01], [3.21, 9.56, 0.42], [9.69, 3.19, 2.52], [2.98, 1.48, 3.47], [1.68, 1.11, 7.32], [10.55, 5.26, 4.7], [10.18, 5.78, 9.7], [2.06, 3.4, 5.66], [4.03, 7.31, 2.14], [1.01, 5.56, 7.22], [10.54, 0.49, 9.47], [4.66, 4.67, 6.53]]}}, "density": {"method": "The volume that VASP's r²SCAN+rVV10 gave after the learned potential's quench.", "known_error": "It was 4% from the measured density (root mean square) in 45 oxide glasses and dense films.", "g_per_cm3": 2.61}, "thermal_conductivity": {"method": "Calculated by the harmonic theory of Allen and Feldman, in r²SCAN+rVV10 without spin, by our plane-wave PAW DFT code. That relaxed the cell's atoms again at its volume, to 0.003 eV/Å, and found its force constants by perturbation theory, at 500 eV and Γ. They were interpolated to 4×4×4 wavevectors, with the long-ranged forces of the Born charges. A mode's diffusivity sums its couplings to the others by the heat flux, and we gave that sum's delta function a Gaussian's standard deviation of 1.7 meV, which is four spacings of the lower half of the modes. The modes have Bose–Einstein statistics, and the structure is frozen at every temperature. Anharmonicity, the long free paths of sound waves, any electrons' heat and a film's interfaces are left out.", "known_error": "It usually reads low, and it failed its check on films. For about 55 bulk oxide glasses at room temperature, it gave a median 0.8 of the measured value, and 0.65 to 1.1 for eight in ten. About a quarter of those were measured as diffusivities, which we multiplied by our own heat capacities. For 19 oxide and nitride films the median was 0.8 too, but that range was 0.5 to 1.6, and it predicted the changes between one laboratory's films no better than assuming none. In–Zn and In–Ga–Zn oxides read 0.45 to 0.75, and no oxide of Hf or Zr could be checked. Other temperatures are nearly unchecked, and the cold values can be much lower still, as Si₃N₄'s was at 100 K.", "at_300_k_w_per_m_k": 0.95, "along_x_y_and_z_at_300_k_w_per_m_k": [0.807, 1.02, 1.02], "by_temperature_w_per_m_k": {"100 K": 0.396, "150 K": 0.598, "200 K": 0.75, "250 K": 0.864, "300 K": 0.95, "400 K": 1.07, "500 K": 1.14, "600 K": 1.19}}, "dielectric_response": {"method": "Perturbation theory in r²SCAN+rVV10 by our DFT code, on a shifted 2×2×2 mesh, with the ions' part from the harmonic modes at Γ. One soft mode can dominate that part in a cell.", "known_error": "These weren't themselves checked against measurements. In 356 oxide cells both constants were a median 2% above those of a method in VASP, whose static constant erred by about 25% against measured oxides. That one was 1.6 to 1.8 times too high for five of nine films with much La or Zr, and only 0.4 to 0.6 of the four highest measured constants, those of Nb₂O₅, SrTa₂O₆, LaLuO₃ and a bismuth borate.", "electronic_dielectric_constant": 3.13, "static_dielectric_constant": 7.34, "mean_born_charges_e": {"Al": 2.73, "B": 1.94, "Ca": 2.46, "N": -2.14, "O": -1.84, "Si": 3.13}}, "notes_on_the_results": {"caution": ["In this cell, as last relaxed in r²SCAN+rVV10 by our DFT code, boron has only two neighbours within 2 Å at 2 of 8 sites. The learned potential's fast quench often leaves such atoms, which a real glass needn't have. In r²SCAN+rVV10, cells with them typically have a harmonic mode at 1,800 to 2,100 cm⁻¹, which cells without them lack."]}, "run_times": ["r²SCAN+rVV10 relaxation, perturbation theory with a field and Allen–Feldman sums in our DFT code (101 atoms): 374 s on 16 vCPUs (AMD EPYC)."]}